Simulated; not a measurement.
{"formula": "ScIr2", "space_group": "Fd-3m", "property": "relaxed structure and ground state", "method": {"name": "B3LYP", "program": "dft", "in_general": "The crystal is relaxed with density functional theory in a plane-wave PAW code, using B3LYP, a hybrid functional that was fitted to molecules, with a fifth of exact exchange, with spin. DFT starts from a learned potential's guess (PET-MAD or PET-OMat) where that lies near the starting structure, and from the starting structure too where the guess goes far. A few collinear magnetic orders are tried wherever a moment survives, and the relaxation keeps the starting symmetry unless such an order lowers it. All this is at 0 K, for perfectly ordered crystals, without zero-point energy, spin–orbit coupling, a Hubbard U or long-range dispersion forces. Here r²SCAN relaxes each crystal first and searches its magnetic orders. B3LYP then relaxes it again on a coarser k-mesh, and its energy is corrected to the usual mesh by the change that r²SCAN shows between the two. In HSE06, where we tested it, that leaves an error of about 2 meV per atom in an insulator, and up to 20 in a metal. Where both functionals give a crystal no moments and a gap of over 0.15 eV, and r²SCAN shows that the coarser mesh displaces its structure, that is corrected in the same way."}, "notes": ["B3LYP began from r²SCAN's result, and ran on a coarser k-mesh. Its energy is corrected to the usual mesh by the change that r²SCAN shows between the two, which in a metal leaves it uncertain by 5 to 20 meV per atom."], "structure": {"origin_choice": 2, "cell": {"a": 7.429}, "sites": [["Sc", "8a", 0.125, 0.125, 0.125], ["Ir", "16d", 0.5, 0.5, 0.5]], "relaxed_in": "B3LYP", "starting_structure": "a measured one from the Crystallography Open Database", "before_relaxation": {"space_group": "Fd-3m", "origin_choice": 2, "cell": {"a": 7.348}, "sites": [["Sc", "8a", 0.125, 0.125, 0.125], ["Ir", "16d", 0.5, 0.5, 0.5]]}}, "values": {"volume_Å3_per_atom": 17.08, "density_g_per_cm3": 13.91, "formation_energy_eV_per_atom": -0.928, "band_gap_eV": 0.0, "magnetic_order": "none"}, "measured": ["Measured at an unlisted temperature: a = 7.348 Å (Compton and Matthias, Acta Crystallographica 12, 651, 1959; COD 2310175). The relaxed volume is 3.3% larger."], "notes_on_the_results": {"notes": ["Relaxed ScIr₂: space group Fd-3m, 6 atoms in the primitive cell, 17.08 Å³ per atom, 13.91 g/cm³", "Neighbours: Sc has 12 Ir at 3.08 Å and 4 Sc at 3.22 Å. Ir has 6 Ir at 2.63 Å and 6 Sc at 3.08 Å [icosahedron].", "Formation energy: −0.928 eV per atom, from hcp Sc (space group P6_3/mmc, ferromagnetic in the lowest state that our search found in B3LYP, unlike the real metal) and fcc Ir (space group Fm-3m).", "Magnetism: no moments. No lower state with moments came from a search in r²SCAN, or from a start with high spins in B3LYP.", "r²SCAN had relaxed the crystal to 16.60 Å³ per atom.", "Band gap (B3LYP): none, so it is a metal."]}, "run_times": {"this_calculation": ["r²SCAN single point, 7 runs (6 atoms): from 3 s (7×7×7 k-mesh, light settings) to 6 s (1,024 k-points) on 4 vCPUs, summing to 31 s.", "r²SCAN relaxation (6 atoms, 7×7×7 k-mesh, 4 steps): 5 s on 4 vCPUs (AMD EPYC).", "B3LYP single point, 3 runs (6 atoms, 5×5×5 k-mesh): from 20 s to 50 s (spin-polarised) on 16 vCPUs (Intel Xeon), summing to 1.9 min.", "B3LYP relaxation (6 atoms, 5×5×5 k-mesh, 5 steps): 36 s on 16 vCPUs (AMD EPYC).", "Together these used 43 vCPU-minutes."]}}